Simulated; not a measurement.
{"series": "β-Hydride elimination from X in LaX3, in the gas", "what_changes": "the ligand X", "about": "These values are gathered from the members' own records, and the series may have further members that aren't given here. A pair of members is compared in the methods that have both. The methods disagree on it if two put it in opposite orders, each by more than any stated margin, and it's otherwise too close to tell if one is within that margin. Signs are counted likewise. A percentage is null where the mean size is within the margin. Agreement between methods doesn't show that they're right.", "quantities": [{"quantity": "the reaction's enthalpy at 298 K, in kJ/mol", "methods_and_checks": ["Single points, in Gaussian bases, on PBE0-D3(BJ) structures, with shared vibrational and spin–orbit terms. CCSD(T) is in a triple-zeta basis, with MP2's correction to quadruple zeta. A member may never have been made. The check that follows covers only the members that are marked as within it. On 16 measured enthalpies of reductive elimination (of H2, CH4, SiH4 or a halogen, mostly from groups 13 and 14), ωB97M-V is off by a mean of 11 kJ/mol (3.7%), and passes the marks that were set beforehand."], "members": [{"member": "LaEt3 (X = Et)", "ωB97M-V": 117.4, "PBE0-D3(BJ)": 134.2, "r²SCAN-D4": 129.4, "ωB97M(2)": 120.8, "CCSD(T)": 116.0}, {"member": "La(nPr)3 (X = nPr, propyl)", "ωB97M-V": 110.5, "PBE0-D3(BJ)": 123.1, "r²SCAN-D4": 118.2, "ωB97M(2)": 114.4, "CCSD(T)": 111.6}, {"member": "La(iPr)3 (X = iPr, isopropyl)", "ωB97M-V": 108.3, "PBE0-D3(BJ)": 119.6, "r²SCAN-D4": 117.4, "ωB97M(2)": 111.7, "CCSD(T)": 108.2}, {"member": "La(iBu)3 (X = iBu, isobutyl)", "ωB97M-V": 104.5, "PBE0-D3(BJ)": 115.9, "r²SCAN-D4": 110.2, "ωB97M(2)": 109.6, "CCSD(T)": 107.8}, {"member": "La(tBu)3 (X = tBu, tert-butyl)", "ωB97M-V": 95.5, "PBE0-D3(BJ)": 108.5, "r²SCAN-D4": 104.2, "ωB97M(2)": 99.4, "CCSD(T)": 97.2}, {"member": "La(vinyl)3 (X = vinyl, vinyl)", "ωB97M-V": 191.9, "PBE0-D3(BJ)": 205.5, "r²SCAN-D4": 201.8, "ωB97M(2)": 189.0, "CCSD(T)": 186.1}, {"member": "La(NHMe)3 (X = NHMe, methylamido)", "ωB97M-V": 199.3, "PBE0-D3(BJ)": 213.6, "r²SCAN-D4": 210.4, "ωB97M(2)": 203.2, "CCSD(T)": 199.1}, {"member": "La(NMe2)3 (X = NMe2, dimethylamido)", "ωB97M-V": 185.8, "PBE0-D3(BJ)": 200.0, "r²SCAN-D4": 193.9, "ωB97M(2)": 190.4, "CCSD(T)": 188.3}, {"member": "La(NEtMe)3 (X = NEtMe, ethylmethylamido)", "ωB97M-V": 169.6, "PBE0-D3(BJ)": 177.5, "r²SCAN-D4": 175.2, "ωB97M(2)": 173.1, "CCSD(T)": 172.3}, {"member": "La(NEt2)3 (X = NEt2, diethylamido)", "ωB97M-V": 174.9, "PBE0-D3(BJ)": 182.0, "r²SCAN-D4": 176.8, "ωB97M(2)": 177.9, "CCSD(T)": 177.0}, {"member": "La(NiPr2)3 (X = NiPr2, diisopropylamido)", "ωB97M-V": 182.9, "PBE0-D3(BJ)": 184.5, "r²SCAN-D4": 180.3, "ωB97M(2)": 182.4}, {"member": "La(OMe)3 (X = OMe, methoxo)", "ωB97M-V": 266.0, "PBE0-D3(BJ)": 275.1, "r²SCAN-D4": 275.7, "ωB97M(2)": 267.1, "CCSD(T)": 263.3}, {"member": "La(OEt)3 (X = OEt, ethoxo)", "ωB97M-V": 241.2, "PBE0-D3(BJ)": 247.8, "r²SCAN-D4": 246.9, "ωB97M(2)": 244.1, "CCSD(T)": 242.9}, {"member": "La(OiPr)3 (X = OiPr, isopropoxo)", "ωB97M-V": 228.5, "PBE0-D3(BJ)": 233.7, "r²SCAN-D4": 232.1, "ωB97M(2)": 232.9, "CCSD(T)": 233.3}], "agreement": {"margin": 4.0, "all methods": {"on_each_member's_sign": {"agree": 14, "disagree": 0}, "on_each_pair's_order": {"agree": 84, "disagree": 0, "too_close_to_tell": 7}}, "PBE0-D3(BJ) against ωB97M-V": {"on_each_member's_sign": {"agree": 14, "disagree": 0}, "on_each_pair's_order": {"agree": 87, "disagree": 0, "too_close_to_tell": 4}, "mean_difference": 10.3, "mean_absolute_difference_as_percent_of_the_mean_size": 6.1, "mean_absolute_difference_in_changes_between_members_as_percent_of_their_mean_size": 7.6}, "r²SCAN-D4 against ωB97M-V": {"on_each_member's_sign": {"agree": 14, "disagree": 0}, "on_each_pair's_order": {"agree": 86, "disagree": 0, "too_close_to_tell": 5}, "mean_difference": 6.87, "mean_absolute_difference_as_percent_of_the_mean_size": 4.3, "mean_absolute_difference_in_changes_between_members_as_percent_of_their_mean_size": 6.9}, "ωB97M(2) against ωB97M-V": {"on_each_member's_sign": {"agree": 14, "disagree": 0}, "on_each_pair's_order": {"agree": 87, "disagree": 0, "too_close_to_tell": 4}, "mean_difference": 2.84, "mean_absolute_difference_as_percent_of_the_mean_size": 2.0, "mean_absolute_difference_in_changes_between_members_as_percent_of_their_mean_size": 3.5}, "CCSD(T) against ωB97M-V": {"on_each_member's_sign": {"agree": 13, "disagree": 0}, "on_each_pair's_order": {"agree": 74, "disagree": 0, "too_close_to_tell": 4}, "mean_difference": 0.746, "mean_absolute_difference_as_percent_of_the_mean_size": 1.4, "mean_absolute_difference_in_changes_between_members_as_percent_of_their_mean_size": 4.7}}}, {"quantity": "the saddle point's enthalpy over the separate reactants at 298 K, in kJ/mol", "methods_and_checks": ["Single points, in Gaussian bases, on PBE0-D3(BJ) structures, with shared vibrational and spin–orbit terms. CCSD(T) is in a triple-zeta basis, with MP2's correction to quadruple zeta. A member may never have been made. The check that follows covers only the members that are marked as within it. A check on 9 measured activation energies (of β-hydride elimination from alkyls of B, Al and Ga, and of the decay of SiH4, Si2H6 and GeH4) missed its marks, as only 5 gave a saddle in PBE0. With ωB97M-V added for such saddles, 9 of the same cases give one, and ωB97M-V is off by a mean of 10 kJ/mol (6.3%), and most on Si2H6, whose saddle lies under its products. Its changes between like molecules are 83% off, and too few are clear for a verdict."], "members": [{"member": "LaEt3 (X = Et)", "note": "In enthalpy the saddle lies below the separate products, so parting those takes more than this barrier.", "ωB97M-V": 80.3, "PBE0-D3(BJ)": 89.8, "r²SCAN-D4": 83.9, "ωB97M(2)": 83.3, "CCSD(T)": 79.8}, {"member": "La(nPr)3 (X = nPr, propyl)", "note": "In enthalpy the saddle lies below the separate products, so parting those takes more than this barrier.", "ωB97M-V": 73.8, "PBE0-D3(BJ)": 79.6, "r²SCAN-D4": 74.1, "ωB97M(2)": 76.5, "CCSD(T)": 74.3}, {"member": "La(iPr)3 (X = iPr, isopropyl)", "note": "In enthalpy the saddle lies below the separate products, so parting those takes more than this barrier.", "ωB97M-V": 64.4, "PBE0-D3(BJ)": 70.3, "r²SCAN-D4": 64.7, "ωB97M(2)": 65.0, "CCSD(T)": 60.9}, {"member": "La(iBu)3 (X = iBu, isobutyl)", "note": "In enthalpy the saddle lies below the separate products, so parting those takes more than this barrier.", "ωB97M-V": 68.1, "PBE0-D3(BJ)": 72.9, "r²SCAN-D4": 67.2, "ωB97M(2)": 71.2, "CCSD(T)": 69.8}, {"member": "La(tBu)3 (X = tBu, tert-butyl)", "note": "In enthalpy the saddle lies below the separate products, so parting those takes more than this barrier.", "ωB97M-V": 48.5, "PBE0-D3(BJ)": 54.3, "r²SCAN-D4": 46.5, "ωB97M(2)": 48.3, "CCSD(T)": 44.6}, {"member": "La(vinyl)3 (X = vinyl, vinyl)", "note": "In enthalpy the saddle lies below the separate products, so parting those takes more than this barrier.", "ωB97M-V": 152.4, "PBE0-D3(BJ)": 162.2, "r²SCAN-D4": 158.1, "ωB97M(2)": 151.3, "CCSD(T)": 150.1}, {"member": "La(NHMe)3 (X = NHMe, methylamido)", "note": "In enthalpy the saddle lies below the separate products, so parting those takes more than this barrier.", "ωB97M-V": 122.2, "PBE0-D3(BJ)": 135.7, "r²SCAN-D4": 130.4, "ωB97M(2)": 124.4, "CCSD(T)": 120.3}, {"member": "La(NMe2)3 (X = NMe2, dimethylamido)", "note": "In enthalpy the saddle lies below the separate products, so parting those takes more than this barrier.", "ωB97M-V": 107.1, "PBE0-D3(BJ)": 120.2, "r²SCAN-D4": 111.9, "ωB97M(2)": 110.0, "CCSD(T)": 107.2}, {"member": "La(NEtMe)3 (X = NEtMe, ethylmethylamido)", "note": "In enthalpy the saddle lies below the separate products, so parting those takes more than this barrier.", "ωB97M-V": 85.7, "PBE0-D3(BJ)": 95.4, "r²SCAN-D4": 89.5, "ωB97M(2)": 88.8, "CCSD(T)": 87.7}, {"member": "La(NEt2)3 (X = NEt2, diethylamido)", "note": "In enthalpy the saddle lies below the separate products, so parting those takes more than this barrier.", "ωB97M-V": 87.8, "PBE0-D3(BJ)": 99.4, "r²SCAN-D4": 93.6, "ωB97M(2)": 91.2, "CCSD(T)": 90.4}, {"member": "La(NiPr2)3 (X = NiPr2, diisopropylamido)", "note": "In enthalpy the saddle lies below the separate products, so parting those takes more than this barrier.", "ωB97M-V": 86.7, "PBE0-D3(BJ)": 93.0, "r²SCAN-D4": 86.6, "ωB97M(2)": 88.9}, {"member": "La(OMe)3 (X = OMe, methoxo)", "note": "In enthalpy the saddle lies below the separate products, so parting those takes more than this barrier. ", "ωB97M-V": 193.5, "PBE0-D3(BJ)": 206.4, "r²SCAN-D4": 208.1, "ωB97M(2)": 194.0, "CCSD(T)": 190.1}], "agreement": {"margin": 4.0, "all methods": {"on_each_member's_sign": {"agree": 12, "disagree": 0}, "on_each_pair's_order": {"agree": 61, "disagree": 0, "too_close_to_tell": 5}}, "PBE0-D3(BJ) against ωB97M-V": {"on_each_member's_sign": {"agree": 12, "disagree": 0}, "on_each_pair's_order": {"agree": 61, "disagree": 0, "too_close_to_tell": 5}, "mean_difference": 9.06, "mean_absolute_difference_as_percent_of_the_mean_size": 9.3, "mean_absolute_difference_in_changes_between_members_as_percent_of_their_mean_size": 8.5}, "r²SCAN-D4 against ωB97M-V": {"on_each_member's_sign": {"agree": 12, "disagree": 0}, "on_each_pair's_order": {"agree": 61, "disagree": 0, "too_close_to_tell": 5}, "mean_difference": 3.67, "mean_absolute_difference_as_percent_of_the_mean_size": 4.3, "mean_absolute_difference_in_changes_between_members_as_percent_of_their_mean_size": 11.7}, "ωB97M(2) against ωB97M-V": {"on_each_member's_sign": {"agree": 12, "disagree": 0}, "on_each_pair's_order": {"agree": 62, "disagree": 0, "too_close_to_tell": 4}, "mean_difference": 1.87, "mean_absolute_difference_as_percent_of_the_mean_size": 2.1, "mean_absolute_difference_in_changes_between_members_as_percent_of_their_mean_size": 3.8}, "CCSD(T) against ωB97M-V": {"on_each_member's_sign": {"agree": 11, "disagree": 0}, "on_each_pair's_order": {"agree": 53, "disagree": 0, "too_close_to_tell": 2}, "mean_difference": -0.782, "mean_absolute_difference_as_percent_of_the_mean_size": 2.1, "mean_absolute_difference_in_changes_between_members_as_percent_of_their_mean_size": 5.9}}}]}